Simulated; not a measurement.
{"material": "amorphous Al₂O₃", "defect": "interstitial C", "method": "These results are calculated by density functional theory, in the hybrid HSE06 unless a key names another functional. The film is modelled by 6 periodic cells, with no surface, which were chosen from 8 for a low energy and a wide gap. First the learned potential PET-MAD-S 1.6 quenched them from the melt at about 60 K/ps, with springs to keep hot anions from pairing. r²SCAN then aged each by keeping whichever of over 100 local disturbances lowered it, and r²SCAN+rVV10 relaxed it to zero stress. Plain r²SCAN then relaxed its atoms once more. Each site is a random hollow of a cell. The film only relaxes about the defect, and isn't melted or annealed with it, so an impurity that was there during growth may be bonded otherwise. The search can move the defect by a bond or more, and to another place at each charge. Our plane-wave PAW DFT code relaxed each charge at fixed volume and spin, first in r²SCAN (500 eV) from distorted starts and from the neighbouring charges' structures, and then in HSE06 (450 eV) from the best of those, at the k-point (¼, ¼, ¼), with Γ too for the band edges. Spin–orbit coupling and zero-point motion are left out. Charged cells have Kumagai and Oba's correction, and vertical levels that of Gake et al., both in our own code, with the film's dielectric constants from perturbation theory in r²SCAN, at Γ in one to three of its cells.", "known_error": "In our tests, mostly on vacancies, H and main-group guests in oxides and nitrides, a site's thermodynamic level in HSE06 moved by 0.05 eV in VASP at the same structures (root mean square), by 0.2 in a cell four times as large, and by 0.2 with 60% more starts, which moved a mean of six sites by 0.1. Most hardly moved, and a few by 1 eV or more. Those starts moved HSE06's vertical levels by 0.4 eV, and formation energies in both HSE06 and r²SCAN by 0.2, apart from two sites in Si₃N₄. Where we compared them, HSE06's gaps of such cells lay from about 1.5 eV under measured ones (SiO₂ and AlN) to about 1 over (Nb₂O₅), so whether a level near an edge is in a real film's gap isn't settled.", "check_against_measurements": "In HSE06, eleven vertical levels in amorphous oxides were 0.9 eV from measured absorption, photoemission and detrapping energies (root mean square), which misses our bar of 0.6, though an absorption also has the attraction that these leave out. The error in a change was 1.2 eV, against 2.1 for predicting none. HSE06's thermodynamic levels in two silicate glasses failed against redox potentials in melts: under 80% of pairs were in order, and changes were worse than predicting none. A melt compensates each charge and these cells don't, and the errors follow the defect's charge, by about 1 eV for each unit.", "definitions": "A level is the Fermi level at which two relaxed charges are equal in energy, whatever barrier lies between them. A vertical level keeps the atoms of its first charge, and has no attraction between electron and hole. Each method's edges are its own highest filled and lowest empty levels of the same cell with nothing added. They can be tail states, and they and the film's own traps can lie on the miscoordinated atoms that a fast quench leaves. U is the level at which a charge gains an electron less that at which it loses one. It is given only at sites where every carrier is on or beside the defect, and the spin on the C changes in both steps with no bond between anions made or broken, so its mean needn't be the difference of the mean levels. A carrier counts as spread if under about half of it lies in a sphere of 15 atoms' volume. So small a cell can't hold a shallow, hydrogen-like state. A state with no unpaired electron is spin-restricted. Each method has its own state of each charge, which is the lowest that it found, except that one with a spread carrier has to be 0.7 eV lower to count, and one with a carrier trapped elsewhere 0.5 eV. Charges that weren't tried can be lower, as the film itself can trap further carriers. A bond is any contact within 0.45 Å of the covalent radii's sum that no third atom bridges at over 80°. Formation energies have the Fermi level at the method's own valence edge, and exchange atoms with graphite. They leave out what the glass itself gained, where undoing the defect shows a gain. If the C held all the change, its formal valence would be the charge. An atom's spin or share is that in its Voronoi cell.", "charges_tried": ["+3", "+2", "+1", "0", "−1", "−2", "−3"], "charges_left_out_as_too_large_for_the_cell": ["+4", "−4"], "site": "4 of 6", "place_angstrom": [1.13, 3.87, 10.01], "the_host_cells_atoms_by_number_of_bonds_in_r2scan": {"Al": {"4": 21, "5": 19, "6": 4}, "O": {"2": 3, "3": 55, "4": 8}}, "structure_before_relaxing_made_from_the_r2scan_host": {"lattice_angstrom": [[10.424, -0.027, -0.093], [-0.027, 10.313, 0.183], [-0.093, 0.183, 10.787]], "positions_angstrom": {"Al1": [9.85, 7.89, 7.23], "Al2": [8.38, 10.27, 3.46], "Al3": [8.18, 6.14, 5.24], "Al4": [0.93, 5.05, 7.98], "Al5": [5.69, 5.9, 3.45], "Al6": [1.79, 2.8, 6.66], "Al7": [2.08, 7.62, 9.2], "Al8": [0.08, 8.21, 1.06], "Al9": [9.79, 3.28, 1.02], "Al10": [8.71, 2.98, 4.95], "Al11": [10.12, 2.55, 9.22], "Al12": [8.47, 6.77, 2.45], "Al13": [10.08, 0.54, 0.66], "Al14": [3.24, 4.98, 10.33], "Al15": [7.33, 9.26, 1.21], "Al16": [2.07, 2.69, 1.3], "Al17": [3.7, 8.1, 3.71], "Al18": [0.57, 10.31, 8.27], "Al19": [4.55, 8.71, 7.82], "Al20": [1.11, 3.77, 4.0], "Al21": [7.0, 4.53, 1.14], "Al22": [7.27, 2.22, 7.83], "Al23": [0.56, 6.94, 4.16], "Al24": [3.09, 0.66, 7.78], "Al25": [1.94, 8.87, 6.0], "Al26": [5.42, 0.74, 9.89], "Al27": [2.8, 9.81, 0.2], "Al28": [8.32, 0.25, 6.35], "Al29": [4.83, 7.76, 10.85], "Al30": [5.78, 5.76, 9.36], "Al31": [1.36, 9.85, 2.83], "Al32": [8.49, 5.01, 8.98], "Al33": [4.83, 2.98, 2.82], "Al34": [5.96, 4.3, 5.68], "Al35": [7.58, 2.14, 2.01], "Al36": [8.29, 9.9, 9.42], "Al37": [4.92, 10.07, 2.38], "Al38": [0.58, 5.84, 0.12], "Al39": [6.44, 8.54, 5.09], "Al40": [7.16, 7.53, 7.83], "Al41": [3.32, 6.19, 6.44], "Al42": [2.79, 5.4, 2.52], "Al43": [4.75, 3.17, 8.2], "Al44": [2.83, 1.24, 3.98], "O45": [5.56, 4.17, 3.92], "O46": [1.97, 10.01, 4.57], "O47": [4.52, 1.31, 3.33], "O48": [7.72, 4.46, 5.35], "O49": [6.88, 5.97, 2.14], "O50": [10.33, 3.52, 5.09], "O51": [4.58, 10.24, 8.76], "O52": [5.96, 8.41, 6.79], "O53": [3.22, 9.2, 2.4], "O54": [8.24, 1.85, 3.64], "O55": [3.39, 2.39, 7.51], "O56": [9.81, 0.73, 9.14], "O57": [4.82, 5.53, 5.99], "O58": [9.09, 9.28, 0.43], "O59": [5.7, 8.5, 1.32], "O60": [8.51, 8.28, 8.72], "O61": [3.24, 8.37, 10.4], "O62": [0.69, 3.5, 2.28], "O63": [7.19, 5.14, 10.3], "O64": [3.4, 7.29, 7.88], "O65": [0.7, 7.7, 10.39], "O66": [2.95, 3.34, 10.73], "O67": [8.33, 1.98, 6.3], "O68": [3.35, 9.64, 6.79], "O69": [8.52, 3.22, 8.68], "O70": [0.81, 8.07, 2.81], "O71": [9.85, 5.92, 7.98], "O72": [3.28, 3.71, 2.51], "O73": [7.43, 0.41, 7.87], "O74": [9.67, 6.57, 1.18], "O75": [8.33, 7.39, 6.39], "O76": [7.07, 5.76, 8.03], "O77": [0.75, 3.31, 8.11], "O78": [4.43, 4.73, 8.86], "O79": [4.77, 5.8, 0.14], "O80": [2.07, 4.93, 6.65], "O81": [6.86, 10.19, 10.44], "O82": [9.73, 9.74, 6.96], "O83": [2.08, 0.24, 9.22], "O84": [9.32, 6.28, 3.92], "O85": [8.41, 3.87, 1.92], "O86": [2.13, 5.55, 0.95], "O87": [8.74, 1.76, 0.73], "O88": [8.11, 8.49, 2.66], "O89": [1.13, 9.77, 0.95], "O90": [5.97, 3.09, 6.9], "O91": [7.7, 9.79, 5.05], "O92": [1.84, 5.76, 9.33], "O93": [1.09, 8.53, 7.98], "O94": [2.3, 2.68, 4.87], "O95": [6.9, 0.36, 2.12], "O96": [0.58, 2.12, 0.19], "O97": [2.08, 1.26, 2.37], "O98": [9.89, 4.59, 10.34], "O99": [0.5, 7.74, 5.73], "O100": [5.18, 9.02, 3.98], "O101": [2.96, 7.53, 5.2], "O102": [1.43, 1.04, 6.93], "O103": [5.89, 2.27, 9.2], "O104": [5.72, 7.63, 9.23], "O105": [1.58, 5.5, 3.81], "O106": [10.02, 0.15, 2.51], "O107": [4.37, 0.39, 0.47], "O108": [6.69, 6.85, 4.54], "O109": [6.06, 3.04, 1.57], "O110": [4.11, 6.49, 2.99], "C111": [1.13, 3.87, 10.01]}}, "gap_in_hse06_ev": 5.44, "gap_in_r2scan_ev": 4.34, "levels": [{"charges": "+3/+2", "above_valence_edge_in_hse06_ev": 0.79, "below_conduction_edge_in_hse06_ev": 4.65, "above_valence_edge_in_r2scan_ev": -0.1}, {"charges": "+2/+1", "above_valence_edge_in_hse06_ev": 3.54, "below_conduction_edge_in_hse06_ev": 1.9, "above_valence_edge_in_r2scan_ev": 2.5}, {"charges": "+1/0", "above_valence_edge_in_hse06_ev": 2.46, "below_conduction_edge_in_hse06_ev": 2.97, "above_valence_edge_in_r2scan_ev": 1.69}, {"charges": "0/−1", "above_valence_edge_in_hse06_ev": 4.31, "below_conduction_edge_in_hse06_ev": 1.12, "above_valence_edge_in_r2scan_ev": 3.36}, {"charges": "−1/−2", "above_valence_edge_in_hse06_ev": 4.35, "below_conduction_edge_in_hse06_ev": 1.08, "above_valence_edge_in_r2scan_ev": 3.55, "notes_on_hse06": ["Here neither charge is the lowest anywhere in the gap."]}, {"charges": "−2/−3", "above_valence_edge_in_hse06_ev": 3.64, "below_conduction_edge_in_hse06_ev": 1.79, "above_valence_edge_in_r2scan_ev": 2.56}, {"charges": "+2/0", "above_valence_edge_in_hse06_ev": 3.0, "below_conduction_edge_in_hse06_ev": 2.44, "above_valence_edge_in_r2scan_ev": 2.09}, {"charges": "−1/−3", "above_valence_edge_in_hse06_ev": 4.0, "below_conduction_edge_in_hse06_ev": 1.44, "above_valence_edge_in_r2scan_ev": 3.06}, {"charges": "0/−3", "above_valence_edge_in_hse06_ev": 4.1, "below_conduction_edge_in_hse06_ev": 1.33, "above_valence_edge_in_r2scan_ev": 3.16}], "vertical_levels": [{"from_charge": "+3", "to_charge": "+2", "above_valence_edge_in_hse06_ev": 4.72, "below_conduction_edge_in_hse06_ev": 0.72}, {"from_charge": "+2", "to_charge": "+3", "above_valence_edge_in_hse06_ev": -1.38, "below_conduction_edge_in_hse06_ev": 6.81, "notes_on_hse06": ["Here it lies within the valence band."]}, {"from_charge": "+2", "to_charge": "+1", "above_valence_edge_in_hse06_ev": 5.34, "below_conduction_edge_in_hse06_ev": 0.1}, {"from_charge": "+1", "to_charge": "+2", "above_valence_edge_in_hse06_ev": -0.51, "below_conduction_edge_in_hse06_ev": 5.94, "notes_on_hse06": ["Here it lies within the valence band."]}, {"from_charge": "+1", "to_charge": "0", "above_valence_edge_in_hse06_ev": 4.07, "below_conduction_edge_in_hse06_ev": 1.37}, {"from_charge": "0", "to_charge": "+1", "above_valence_edge_in_hse06_ev": 0.92, "below_conduction_edge_in_hse06_ev": 4.52}, {"from_charge": "0", "to_charge": "−1", "above_valence_edge_in_hse06_ev": 5.82, "below_conduction_edge_in_hse06_ev": -0.39, "notes_on_hse06": ["Here it lies within the conduction band."]}, {"from_charge": "−1", "to_charge": "0", "above_valence_edge_in_hse06_ev": 2.67, "below_conduction_edge_in_hse06_ev": 2.77}, {"from_charge": "−1", "to_charge": "−2", "above_valence_edge_in_hse06_ev": 6.77, "below_conduction_edge_in_hse06_ev": -1.33, "notes_on_hse06": ["Here it lies within the conduction band."]}, {"from_charge": "−2", "to_charge": "−1", "above_valence_edge_in_hse06_ev": 2.35, "below_conduction_edge_in_hse06_ev": 3.09}, {"from_charge": "−3", "to_charge": "−2", "above_valence_edge_in_hse06_ev": 1.44, "below_conduction_edge_in_hse06_ev": 3.99}], "u_by_charge_in_hse06_ev": {"+2": 2.75, "+1": -1.07, "0": 1.85, "−1": 0.04, "−2": -0.71}, "states_in_hse06": [{"charge": "+3", "unpaired_electrons": 1, "carriers": "on or beside the defect", "lowest_of_the_charges_tried_at_fermi_levels": "below 0.79 eV", "formation_energy_in_r2scan_ev": 0.07, "correction_included_in_hse06_ev": 2.13, "bonds_of_the_added_C": "O at 1.33, O at 1.39, O at 1.41 Å", "atoms_with_most_spin": [{"atom": "C111", "spin": 0.66}], "other_minima": [{"uncorrected_energy_over_this_in_hse06_ev": 0.12, "unpaired_electrons": 1}], "unpaired_electrons_tried_in_either_method": [1], "starts": {"HSE06": 2, "r²SCAN": 26}, "largest_force_ev_per_angstrom": 0.023, "relaxed_positions_of_atoms_that_moved_over_0.15_angstrom": {"Al9": [9.8, 3.42, 1.14], "Al11": [9.96, 2.67, 9.21], "Al16": [2.15, 2.72, 1.57], "Al18": [0.29, 10.39, 8.03], "Al27": [2.96, 9.81, 0.59], "Al28": [8.17, 0.23, 6.29], "Al37": [5.06, 10.1, 2.44], "O57": [4.78, 5.48, 6.13], "O66": [2.82, 3.09, 10.68], "O82": [9.63, 9.73, 6.75], "O83": [2.46, 0.98, 9.72], "O86": [2.11, 5.28, 0.91], "O87": [9.01, 1.85, 0.72], "O93": [1.0, 8.74, 8.16], "O96": [0.9, 1.99, 0.02], "O98": [9.96, 4.44, 10.36], "O99": [0.58, 7.67, 5.87], "O102": [1.46, 1.1, 7.12], "O107": [4.53, 0.45, 0.62], "C111": [1.99, 2.18, 10.04]}}, {"charge": "+2", "unpaired_electrons": 0, "carriers": "on or beside the defect", "lowest_of_the_charges_tried_at_fermi_levels": "above 0.79 eV and below 3.00 eV", "formation_energy_in_r2scan_ev": -0.02, "correction_included_in_hse06_ev": 1.07, "bonds_of_the_added_C": "O at 1.27, O at 1.32, Al at 2.15 Å", "unpaired_electrons_tried_in_either_method": [0, 2], "starts": {"HSE06": 1, "r²SCAN": 32}, "largest_force_ev_per_angstrom": 0.015, "relaxed_positions_of_atoms_that_moved_over_0.15_angstrom": {"Al16": [1.96, 2.68, 1.43], "Al18": [0.34, 10.36, 8.0], "Al24": [3.24, 0.73, 7.61], "Al27": [2.95, 9.82, 0.63], "Al37": [5.05, 10.09, 2.47], "Al43": [4.7, 3.07, 8.32], "O55": [3.57, 2.4, 7.12], "O61": [3.23, 8.56, 10.38], "O82": [9.67, 9.74, 6.72], "O83": [2.63, 1.25, 9.73], "O86": [2.11, 5.33, 0.91], "O90": [6.0, 3.18, 7.04], "O93": [1.04, 8.72, 8.13], "O99": [0.6, 7.68, 5.83], "O102": [1.53, 1.09, 7.14], "O107": [4.55, 0.41, 0.6], "C111": [3.23, 2.37, 9.73]}}, {"charge": "+1", "unpaired_electrons": 1, "carriers": "on or beside the defect", "formation_energy_in_r2scan_ev": 2.47, "correction_included_in_hse06_ev": 0.37, "bonds_of_the_added_C": "O at 1.17, Al at 2.06, Al at 2.09 Å", "atoms_with_most_spin": [{"atom": "C111", "spin": 0.42}, {"atom": "O66", "spin": 0.27, "from_the_added_atom_angstrom": 1.2, "bonds": "C at 1.17, Al at 2.23 Å"}, {"atom": "Al14", "spin": 0.1, "from_the_added_atom_angstrom": 2.1, "bonds": "O at 1.79, O at 1.81, O at 1.89, O at 1.91, C at 2.09 Å"}], "other_minima": [{"uncorrected_energy_over_this_in_hse06_ev": 0.09, "unpaired_electrons": 1}], "unpaired_electrons_tried_in_either_method": [1], "starts": {"HSE06": 2, "r²SCAN": 45}, "largest_force_ev_per_angstrom": 0.022, "relaxed_positions_of_atoms_that_moved_over_0.15_angstrom": {"Al14": [3.24, 5.24, 10.27], "Al16": [1.93, 2.66, 1.53], "O55": [3.46, 2.37, 7.37], "O66": [3.48, 2.45, 9.88], "C111": [2.97, 3.19, 10.63]}}, {"charge": "0", "unpaired_electrons": 0, "carriers": "on or beside the defect", "lowest_of_the_charges_tried_at_fermi_levels": "above 3.00 eV and below 4.10 eV", "formation_energy_in_r2scan_ev": 4.16, "bonds_of_the_added_C": "O at 1.25, Al at 1.98, Al at 2.00 Å", "other_minima": [{"uncorrected_energy_over_this_in_hse06_ev": 0.96, "unpaired_electrons": 2}], "unpaired_electrons_tried_in_either_method": [0, 2], "starts": {"HSE06": 2, "r²SCAN": 34}, "largest_force_ev_per_angstrom": 0.014, "relaxed_positions_of_atoms_that_moved_over_0.15_angstrom": {"Al14": [3.26, 5.16, 10.26], "Al16": [2.02, 2.6, 1.42], "O55": [3.5, 2.36, 7.32], "O66": [3.67, 2.49, 9.81], "O103": [6.04, 2.24, 9.22], "C111": [3.05, 3.2, 10.63]}}, {"charge": "−1", "unpaired_electrons": 1, "carriers": "on or beside the defect", "formation_energy_in_r2scan_ev": 7.53, "correction_included_in_hse06_ev": 0.08, "bonds_of_the_added_C": "O at 1.38, Al at 1.94, Al at 1.95 Å", "atoms_with_most_spin": [{"atom": "C111", "spin": 0.66}, {"atom": "O66", "spin": 0.14, "from_the_added_atom_angstrom": 1.4, "bonds": "C at 1.38, Al at 1.86, Al at 2.07 Å"}], "unpaired_electrons_tried_in_either_method": [1, 3], "starts": {"HSE06": 1, "r²SCAN": 27}, "largest_force_ev_per_angstrom": 0.01, "relaxed_positions_of_atoms_that_moved_over_0.15_angstrom": {"Al26": [5.31, 0.91, 9.95], "Al43": [4.76, 3.07, 8.34], "O50": [10.23, 3.67, 4.99], "O55": [3.53, 2.37, 7.26], "O66": [3.81, 2.32, 9.76], "O103": [6.15, 2.28, 9.2], "O107": [4.35, 0.26, 0.58], "C111": [3.2, 3.13, 10.68]}}, {"charge": "−2", "unpaired_electrons": 0, "carriers": "on or beside the defect", "formation_energy_in_r2scan_ev": 11.07, "correction_included_in_hse06_ev": 0.63, "bonds_of_the_added_C": "O at 1.55, Al at 1.89, Al at 1.91, Al at 1.95 Å", "unpaired_electrons_tried_in_either_method": [0, 2], "starts": {"HSE06": 1, "r²SCAN": 33}, "largest_force_ev_per_angstrom": 0.019, "relaxed_positions_of_atoms_that_moved_over_0.15_angstrom": {"Al1": [9.88, 8.0, 6.95], "Al3": [8.61, 6.03, 5.55], "Al4": [0.68, 5.1, 7.9], "Al14": [3.1, 5.03, 10.28], "Al17": [3.8, 8.04, 3.81], "Al22": [7.14, 2.17, 7.77], "Al30": [5.63, 5.81, 9.4], "Al32": [8.11, 4.74, 9.12], "Al34": [6.05, 4.45, 5.73], "Al39": [6.63, 8.33, 5.18], "O48": [7.83, 4.44, 5.48], "O53": [3.31, 9.16, 2.54], "O63": [6.9, 4.98, 10.37], "O67": [8.18, 1.94, 6.25], "O69": [8.34, 3.1, 8.62], "O71": [10.01, 6.1, 6.79], "O75": [8.18, 7.59, 6.33], "O77": [0.59, 3.31, 7.95], "O79": [4.62, 5.89, 0.1], "O96": [0.63, 1.99, 0.28], "O98": [9.69, 5.48, 9.18], "O99": [0.44, 8.13, 5.47], "O100": [5.32, 8.87, 4.05], "O108": [6.84, 6.67, 4.58], "C111": [-0.41, 4.4, 10.31]}}, {"charge": "−3", "unpaired_electrons": 1, "carriers": "on or beside the defect", "lowest_of_the_charges_tried_at_fermi_levels": "above 4.10 eV", "formation_energy_in_r2scan_ev": 13.64, "correction_included_in_hse06_ev": 1.53, "bonds_of_the_added_C": "Al at 1.89, Al at 1.96, Al at 2.01, Al at 2.11 Å", "atoms_with_most_spin": [{"atom": "C111", "spin": 0.74}], "unpaired_electrons_tried_in_either_method": [1], "starts": {"HSE06": 1, "r²SCAN": 27}, "largest_force_ev_per_angstrom": 0.016, "relaxed_positions_of_atoms_that_moved_over_0.15_angstrom": {"Al1": [10.1, 8.1, 6.79], "Al3": [9.18, 5.7, 5.85], "Al4": [0.82, 5.01, 7.71], "Al7": [1.93, 7.55, 9.22], "Al8": [0.05, 8.19, 1.22], "Al11": [10.01, 2.68, 9.29], "Al12": [8.39, 6.82, 2.91], "Al14": [3.07, 5.01, 10.24], "Al17": [3.56, 8.18, 3.66], "Al19": [4.59, 8.52, 7.85], "Al22": [7.1, 2.2, 7.75], "Al23": [0.81, 7.11, 4.48], "Al24": [3.17, 0.49, 7.85], "Al25": [1.97, 9.39, 5.94], "Al32": [8.33, 4.79, 8.92], "Al33": [4.92, 3.1, 2.85], "Al34": [6.05, 4.64, 5.77], "Al38": [0.33, 5.84, 0.37], "Al40": [7.29, 7.45, 7.77], "Al41": [3.15, 6.19, 6.39], "Al44": [2.92, 1.44, 3.81], "O46": [2.33, 10.14, 4.4], "O47": [4.62, 1.43, 3.32], "O50": [10.15, 3.77, 5.06], "O51": [4.6, 10.07, 8.83], "O53": [3.3, 9.23, 2.24], "O55": [3.42, 2.2, 7.49], "O57": [4.75, 5.78, 5.87], "O60": [8.22, 8.25, 8.96], "O63": [7.02, 5.02, 10.28], "O65": [0.61, 7.63, 10.52], "O67": [8.16, 1.97, 6.23], "O68": [3.51, 9.58, 6.78], "O69": [8.31, 2.99, 8.7], "O70": [1.03, 8.08, 2.88], "O71": [10.98, 6.42, 6.29], "O74": [9.6, 6.62, 1.49], "O75": [8.54, 7.31, 6.49], "O76": [6.92, 5.71, 8.0], "O77": [0.73, 3.13, 8.04], "O79": [4.61, 5.81, 0.12], "O80": [2.27, 4.6, 6.67], "O81": [6.92, 10.33, 10.51], "O82": [9.58, 9.83, 7.21], "O84": [9.53, 6.4, 4.18], "O90": [5.88, 3.27, 6.86], "O92": [1.7, 5.73, 9.16], "O94": [2.13, 2.63, 4.86], "O97": [2.18, 1.28, 2.24], "O98": [9.46, 5.11, 7.57], "O99": [0.43, 8.71, 5.39], "O101": [2.68, 7.58, 5.12], "O102": [1.52, 0.74, 6.83], "O103": [5.73, 2.22, 9.09], "O104": [5.54, 7.57, 9.23], "O108": [6.81, 6.94, 4.37], "C111": [-0.66, 4.55, 10.39]}}]}